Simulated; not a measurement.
{"formula": "HgCdTe2", "space_group": "R3m", "property": "vacancy", "of": {"defect": "Te vacancy", "charge": 0}, "method": {"name": "r²SCAN+rVV10 supercell, relaxed in a fixed cell", "program": "dft", "known_error": "In 25 pure metals the vacancy's energy was 0.3 eV from the measured one on average and up to 1.1 eV off, and five vacancies other than O's in compounds with a gap were 0.2 to 1.1 eV too low; no alloy or metallic compound was checked, and of magnetic compounds only two oxides, whose O vacancies were 0.3 and 0.9 eV too high."}, "notes": ["Only the neutral defect was calculated, though in a crystal with a gap a charged one may cost less.", "An element's sites are numbered in the order in which the structure lists them.", "The values leave out spin–orbit coupling.", "The remaining notes are on the crystal's structure and ground state.", "With spin–orbit coupling a gap in r²SCAN+rVV10 is usually too narrow, so it needn't be nearer the real one than the gap without."], "caution": "The crystal's structure or ground state is in some doubt; see the notes after the results.", "values": {"formation_energy_with_its_atom_put_in_its_element_eV": null, "element_as": null, "change_of_net_moment_muB": null}, "structure": {"cell": {"a": 4.615, "c": 22.558}, "sites": [["Hg", "3a", 0, 0, 0], ["Cd", "3a", 0, 0, 0.4997], ["Te", "3a", 0, 0, 0.1255], ["Te", "3a", 0, 0, 0.6249]], "relaxed_in": "r²SCAN+rVV10", "starting_structure": "a calculated one from the Materials Project"}, "ground_state": {"method": "r²SCAN+rVV10", "program": "dft", "energy_above_hull_meV_per_atom": 4, "magnetic_order": "none"}, "notes_on_the_results": {"notes": ["Its energy isn't settled. The electrons or holes that it frees crowd the bands of so small a supercell, which can make its energy far too high. In a supercell of 64 atoms that repeats every 13.0 Å, the calculation gave 1.39 eV for the vacancy on Te2, against trigonal Te (space group P3_121). That is after 2.08 eV was taken off, by an estimate, for electrons or holes that crowd the bands. A lone vacancy's energy in this crystal may be very different, so nothing here counts as a value. A learned potential (PET-OMat) gave DFT its first guess.", "The remaining notes are on the crystal's structure and ground state.", "In r²SCAN+rVV10, a gap as narrow as this crystal's is often half the real one, or less."]}, "run_times": {"this_property": ["The learned potential PET-OMat, relaxations of a supercell with a vacancy (63 atoms, 2 defect positions): 56 s on 16 vCPUs (AMD EPYC).", "r²SCAN+rVV10 relaxation in a fixed cell, 6 runs (4 k-points): from 33 s (63 atoms, 6 steps) to 3.0 min (63 atoms, 25 steps) on 16 vCPUs, summing to 7.8 min.", "r²SCAN+rVV10 single point, 7 runs: from 21 s (63 atoms, 4 k-points, spin-polarised) to 2.3 min (64 atoms, 3×3×3 k-mesh) on 16 vCPUs, summing to 6.5 min.", "r²SCAN+rVV10 single point, 9 runs: from 5 s (4 atoms, 64 k-points) to 6.3 min (63 atoms, 4 k-points, spin-polarised) on 4 vCPUs, summing to 21 min.", "r²SCAN+rVV10 single point (63 atoms, 3×3×3 k-mesh): 6 s on one H100 GPU.", "Together these used 5.4 vCPU-hours and 6 s of an H100.", "Its runs, timed or not, include those on the perfect crystal, but not any shared ones behind its element's energy."]}}